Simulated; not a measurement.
{"formula": "Rb2Np3IrO12", "space_group": "P1", "property": "Bader charges", "method": {"name": "r²SCAN+U (U = 1 eV on Np), with Bader's analysis of the density", "program": "our DFT code", "known_error": "In our tests on over 100 crystals, our DFT code's and VASP's mean charges of an element differed by 0.01 e in the median, and by about 0.3 e at most, in perchlorates, where our DFT code's match a calculation with all the electrons."}, "notes": ["Sites are numbered by element in the order of the structure's list, and are given only where an element's atoms differ by 0.05 e or more.", "A Bader charge is not an oxidation state: in a salt it's usually smaller, and in an alloy it also counts how the atoms share the space.", "Our own script averages the atoms' charges, and gives any maximum of the density on a bond between two like atoms of a non-metal or metalloid to those atoms.", "The values leave out spin–orbit coupling.", "The remaining notes are on the crystal's structure and ground state.", "The ground state's moments on neptunium are the spins alone, without the orbital moments that spin–orbit coupling brings. The real moments on neptunium, and their order, may be quite different, or they may vanish.", "The magnetic orders were compared without spin–orbit coupling, which is strong on Ir, and can change which is lowest.", "r²SCAN+U can choose the wrong magnetic order, or give one to a crystal that really has none."], "caution": "The crystal's structure or ground state is in some doubt; see the notes after the results.", "structure": {"cell": {"a": 7.487, "b": 7.491, "c": 7.512, "alpha": 62.93, "beta": 63.03, "gamma": 63.28}, "sites": [["Rb", "1a", 0, 0, 0], ["Rb", "1a", 0.2835, 0.2468, 0.2708], ["Np", "1a", 0.0598, 0.6576, 0.6684], ["Np", "1a", 0.5614, 0.1594, 0.6684], ["Np", "1a", 0.5617, 0.6592, 0.169], ["Ir", "1a", 0.5593, 0.66, 0.669], ["O", "1a", 0.2196, 0.3556, 0.7327], ["O", "1a", 0.2574, 0.7162, 0.7343], ["O", "1a", 0.2588, 0.7185, 0.3255], ["O", "1a", 0.487, 0.966, 0.6219], ["O", "1a", 0.4971, 0.9951, 0.977], ["O", "1a", 0.5083, 0.5885, 0.9671], ["O", "1a", 0.6052, 0.7372, 0.3718], ["O", "1a", 0.6144, 0.3243, 0.362], ["O", "1a", 0.6258, 0.3545, 0.7208], ["O", "1a", 0.8601, 0.6024, 0.6048], ["O", "1a", 0.8627, 0.6037, 0.01], ["O", "1a", 0.901, 0.9584, 0.6078]], "relaxed_in": "r²SCAN+U (U = 1 eV on Np)", "starting_structure": "a calculated one from the Alexandria database"}, "values": {"mean_charges_e": {"Rb": 0.92, "Np": 2.85, "Ir": 2.01, "O": -1.03}, "charges_of_unlike_sites_e": {"O1": -1.07, "O2": -1.01, "O3": -1.07, "O4": -1.0, "O5": -1.09, "O6": -1.0, "O7": -0.99, "O8": -1.08, "O9": -0.98, "O10": -0.98, "O11": -1.06, "O12": -1.06}, "mean_basin_volumes_Å3": {"Rb": 30.7, "Np": 14.4, "Ir": 11.8, "O": 16.1}}, "ground_state": {"method": "r²SCAN+U", "program": "our DFT code", "energy_above_hull_meV_per_atom": 63, "magnetic_order": "ferrimagnetic", "kind_of_order_is_decided_in_this_method": false}, "notes_on_the_results": {"notes": ["The basins leave out 3% of the cell, where the density is under 0.001 electrons per bohr³.", "The remaining notes are on the crystal's structure and ground state.", "The crystal's relaxation began in space group R-3m with 18 atoms in the primitive cell, and didn't keep that symmetry.", "The magnetic order is undecided, since the lowest states are too close to rank with confidence.", "Against the structure on which the magnetic orders were first compared, the lowest one's relaxation shifts atoms by up to 0.54 Å.", "The crystal has moments on Ir, which has no U, and in our tests on such compounds so narrow a gap in r²SCAN+U was typically a seventh of HSE06's."]}, "run_times": {"this_property": ["Our DFT code, r²SCAN+U single point with Bader charges (36 atoms, 168 k-points, spin-polarised): 29 min on 16 vCPUs (Intel Xeon)."]}}